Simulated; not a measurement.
{"formula": "Ag2MgHgCl6", "space_group": "R3", "property": "band gap", "method": {"name": "HSE06, without phonons or spin–orbit coupling, but for the values that name the coupling", "program": "dft", "known_error": "In our tests on 80 compounds of Cu or Ag, HSE06 missed the measured gap by 0.35 eV on average, and was usually too narrow."}, "notes": ["The change that spin–orbit coupling makes to the gap is from HSE06 made self-consistent with it."], "values": {"band_gap_eV": 2.69, "gap_type": "direct", "valence_top_at": "Γ", "conduction_bottom_at": "Γ", "least_direct_gap_eV": 2.69, "band_gap_with_spin_orbit_eV": 2.63, "least_direct_gap_with_spin_orbit_eV": 2.63}, "structure": {"cell": {"a": 6.754, "c": 17.655}, "sites": [["Ag", "3a", 0, 0, 0], ["Ag", "3a", 0, 0, 0.49], ["Mg", "3a", 0, 0, 0.7053], ["Hg", "3a", 0, 0, 0.2107], ["Cl", "9b", 0.0019, 0.3707, 0.4456], ["Cl", "9b", 0.0456, 0.6841, 0.2824]], "relaxed_in": "r²SCAN", "starting_structure": "a calculated one from the Alexandria database"}, "ground_state": {"method": "r²SCAN", "program": "dft", "energy_above_hull_meV_per_atom": 41, "band_gap_eV": 1.73, "band_gap_with_spin_orbit_eV": 1.66, "magnetic_order": "none"}, "run_times": {"this_property": ["HSE06 single point with band energies, 2 runs (10 atoms): 11 s (16 k-points, bands at 1 k-point) and 37 s (50 k-points, bands at 2 k-points) on 16 vCPUs (Intel Xeon).", "HSE06+SOC single point with band energies (10 atoms, 16 k-points, bands at 1 k-point): 78 s on 16 vCPUs (Intel Xeon).", "Together these used 34 vCPU-minutes."]}}